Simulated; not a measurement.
{"formula": "Cs4Pa3US12", "space_group": "Im-3m", "property": "lattice thermal conductivity", "of": {"temperature_K": 300}, "method": {"name": "the phonons' Boltzmann equation with three-phonon, four-phonon and isotope scattering but none by spins, and wave-like tunnelling between branches, on forces from r²SCAN+rVV10", "program": "The DFT code, phono3py 4.13 and FourPhonon 1.3, with our own scripts for the force constants", "known_error": "In our test of r²SCAN near 300 K on 44 crystals that are bonded in three dimensions, it lay typically 13% above single crystals' measured values and 50% above polycrystals', and one in ten was off by a factor of 2. None of those was a metal or a magnet, or held hydrogen."}, "notes": ["Pa and U are ordered here on sites with like surroundings, over which a real sample may mix them at random. The conductivity is the ordered model's. Scattering by disorder is left out, so the disordered alloy's may be several times lower, above all where it mixes unlike masses.", "The conductivity is a mean over directions, for the perfect lattice as it is at 0 K, whether or not that survives to this temperature.", "The force constants were fitted to the forces in 18 randomly displaced supercells, with Born charges found by perturbation theory with PBEsol+U, on the crystal as relaxed in that, with a U of 4 eV on uranium.", "The strongest bonds set the cubic forces' share, which says little of a loosely held atom.", "The carriers' medians are weighted by the heat that each mode carries, and that of the free path needn't be the product of the other two. These medians follow whichever modes still carry the heat, so more scattering can raise them.", "Branches are counted from the lowest at each wavevector.", "The phonons' mesh has 343 wavevectors, and a listed mode's share of the heat is that of all its equivalent wavevectors together. The modes nearest Γ also stand for the longer waves that the mesh misses, so their shares, and those of the lowest frequencies, depend on the mesh. The four-phonon rates are sampled at random, so the lifetime and share of a mode that is scattered mostly that way can be far off.", "Tunnelling between branches is in the conductivity, and is left out of the shares of the heat and of the medians.", "This cell is nearly made up of copies of a smaller one, whose branches it folds together, so tunnelling's share isn't settled. In our test, on structures that a learned potential relaxed and with its forces, practically pure MgO, Si and AlN in cells of 16 to 64 atoms got 11 to 25% less conductivity than in their own cells, and up to 22% of it counted as tunnelling, against under 1%.", "The heat capacity and the diffusivity too are the vibrations' alone.", "Pa is taken as one isotope, and the defects that radioactive decay leaves in a real crystal, which lower its conductivity, are left out.", "Wavevectors q are in the reciprocal axes of the conventional cell.", "The vibrations are calculated without spin–orbit coupling, which can shift them with such heavy atoms.", "The remaining notes are on the crystal's structure and ground state.", "Few compounds of Pa have been made, so a missing competing phase is likelier than usual.", "A partly filled 5f shell has several states in r²SCAN, and a calculation can end in one that is up to 0.1 eV per atom above the lowest, with another gap and another ranking of the magnetic orders.", "The ground state's moments on uranium are the spins alone, without the orbital moments that spin–orbit coupling brings. The real moments on uranium, and their order, may be quite different, or they may vanish.", "r²SCAN puts the filled 5f levels of uranium too high and the empty ones too low, so the real gap may be much wider than r²SCAN's.", "With spin–orbit coupling a gap in r²SCAN+rVV10 is usually too narrow, so it needn't be nearer the real one than the gap without.", "r²SCAN+rVV10 can choose the wrong magnetic order, or give one to a crystal that really has none."], "caution": "Some of these results are doubtful; see the notes after them.", "structure": {"cell": {"a": 10.511}, "sites": [["Cs", "8c", 0.25, 0.25, 0.25], ["Pa", "6b", 0, 0.5, 0.5], ["U", "2a", 0, 0, 0], ["S", "12d", 0.25, 0, 0.5], ["S", "12e", 0.2491, 0, 0]], "relaxed_in": "r²SCAN+rVV10", "starting_structure": "a calculated one from the Alexandria database"}, "values": {"conductivity_W_per_m_K": 3.3, "isotopically_pure_conductivity_W_per_m_K": 3.3, "conductivity_in_100_nm_grains_W_per_m_K": 2.7, "frequency_below_which_heat_is_carried_in_100_nm_grains_cm-1": {"50%": 79, "90%": 129}, "percent_of_heat_by_the_lowest_three_branches_in_100_nm_grains": 35, "lattice_thermal_diffusivity_mm2_per_s": 2.4, "isochoric_heat_capacity_MJ_per_m3_K": 1.35, "heat_carriers": {"median_free_path_nm": 15, "median_speed_km_per_s": 2.4, "median_lifetime_ps": 6.3, "percent_of_heat_capacity_that_carries_half_the_heat": 3.1}, "frequency_below_which_heat_is_carried_cm-1": {"50%": 68, "90%": 117}, "percent_of_heat_by_frequency_cm-1": {"0 to 20": 6, "20 to 40": 27, "40 to 60": 13, "60 to 80": 13, "80 to 100": 23, "100 to 120": 9, "120 to 140": 4, "140 to 160": 4, "over 160": 2}, "percent_of_heat_by_branch": {"1": 16, "2": 14, "3": 14, "4": 1, "5": 0, "6": 0, "7 to 60": 54}, "modes_that_carry_the_most_heat": [{"branch": 3, "at": "q = (1/7, 1/7, 0)", "equivalent_wavevectors": 12, "frequency_cm-1": 29, "speed_km_per_s": 4.3, "lifetime_ps": 29, "percent_of_heat": 8.8}, {"branch": 1, "at": "q = (1/7, 1/7, 0)", "equivalent_wavevectors": 12, "frequency_cm-1": 14, "speed_km_per_s": 2.1, "lifetime_ps": 56, "percent_of_heat": 4.0}, {"branch": 2, "at": "q = (1/7, 1/7, 0)", "equivalent_wavevectors": 12, "frequency_cm-1": 22, "speed_km_per_s": 3.1, "lifetime_ps": 25, "percent_of_heat": 4.0}, {"branch": 2, "at": "q = (2/7, 1/7, 1/7)", "equivalent_wavevectors": 24, "frequency_cm-1": 31, "speed_km_per_s": 2.7, "lifetime_ps": 16, "percent_of_heat": 2.9}, {"branch": 1, "at": "q = (2/7, 1/7, 1/7)", "equivalent_wavevectors": 24, "frequency_cm-1": 29, "speed_km_per_s": 2.7, "lifetime_ps": 16, "percent_of_heat": 2.8}, {"branch": 1, "at": "q = (3/7, 2/7, 1/7)", "equivalent_wavevectors": 48, "frequency_cm-1": 39, "speed_km_per_s": 2.5, "lifetime_ps": 10, "percent_of_heat": 2.8}, {"branch": 3, "at": "q = (2/7, 1/7, 1/7)", "equivalent_wavevectors": 24, "frequency_cm-1": 47, "speed_km_per_s": 3.2, "lifetime_ps": 10, "percent_of_heat": 2.6}, {"branch": 17, "at": "q = (3/7, 2/7, 1/7)", "equivalent_wavevectors": 48, "frequency_cm-1": 83, "speed_km_per_s": 3.5, "lifetime_ps": 4.5, "percent_of_heat": 2.2}], "heat_capacity_weighted_anharmonic_linewidth_percent_of_frequency": 3.0, "cubic_forces_at_classical_thermal_displacements_percent_of_harmonic": 19, "four_phonon_percent_of_heat_carrying_phonons_scattering": 17, "tunnelling_percent_of_conductivity": null}, "ground_state": {"method": "r²SCAN+rVV10", "program": "dft", "energy_above_hull_meV_per_atom": 0, "magnetic_order": "antiferromagnetic"}, "notes_on_the_results": {"notes": ["The forces are those of the antiferromagnetic state that was calculated, at 0 K. Its spins then have less symmetry than the crystal, so the fit averages the force constants over their domains, and misses the harmonic forces by 1.1%. Heat that the spins carry is left out, and so is their scattering of phonons. That scattering would lower the lattice's part, above all where the spins are disordered. In our test at 300 K, MnF₂, MnO and MnTe, and NiO and Fe₂O₃ with a U, came out at 0.7 to 1.4 times their measured conductivities, but Cr₂O₃ at 3.4 times.", "The conductivity would be 21% higher without four-phonon scattering, and 1% higher in the relaxation-time approximation.", "Our own correction for the longest sound waves, which phono3py's mesh samples poorly, gives 7% of the conductivity.", "The grains' walls are taken to scatter every phonon. The conductivity in grains includes 0.58 W/(m K) of tunnelling, which was calculated again with the walls' scattering added to the modes' widths.", "Tunnelling isn't calculated again for the mean values without four-phonon scattering and with one isotope of each element, but is held at 0.60 W/(m K).", "By the fitted force constants, the lowest optical mode at Γ is 60 cm⁻¹, with 87% of its kinetic energy on Cs; and the lowest mode of the waves that double the cell, at N, is 43 cm⁻¹, moving the atoms mostly across the wavevector, with 57% of its kinetic energy on Pa, 29% on Cs and 14% on S. A mode can be low because its atoms are heavy, so these shares needn't show which atom is held most loosely.", "The fitted force constants give no imaginary phonon.", "Its stability wasn't tested further by a spectrum from frozen waves.", "The remaining notes are on the crystal's structure and ground state.", "The ground state's band edges weren't searched for again with spin–orbit coupling, so its gap with that may be too wide."]}, "run_times": {"this_property": ["Drawing of randomly displaced supercells: 1 s on 4 vCPUs (AMD EPYC).", "r²SCAN+rVV10 single point, 22 runs (spin-polarised): from 71 s (160 atoms, 1 k-point) to 8.7 min (200 atoms, 4 k-points) on 16 vCPUs, summing to 83 min.", "PBEsol+U single point, 3 runs (40 atoms, spin-polarised): from 46 s to 1.8 min (both of those: 16 k-points) on 16 vCPUs (Intel Xeon), summing to 4.2 min.", "PBEsol+U search for the lowest filling of the orbitals (40 atoms, 3 k-points, spin-polarised, light settings): 7.2 min on 4 vCPUs (Intel Xeon).", "PBEsol+U relaxation (40 atoms, 18 k-points, spin-polarised, 5 steps): 3.6 min on 16 vCPUs (Intel Xeon).", "PBEsol+U single point with band energies, 2 runs (40 atoms, 32 k-points, spin-polarised): 2.8 min (bands at 31 k-points) and 3.8 min (bands at 45 k-points) on 16 vCPUs (Intel Xeon).", "PBEsol+U DFPT permittivity and Born charges with their ground state (40 atoms, 32 k-points, 144-point k-mesh for the field's response in a reduced basis, spin-polarised): 17 min on 32 vCPUs (Intel Xeon).", "phono3py and FourPhonon, phonon Boltzmann transport with three-phonon scattering and randomly sampled four-phonon processes, after a fit of force constants to given forces (20 atoms, 343 three-phonon q-points): 2.0 min on 16 vCPUs (AMD EPYC).", "Together these used 36 vCPU-hours."]}}